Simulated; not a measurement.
{"formula": "Rb2SmInI6", "space_group": "R3", "property": "band gap", "method": {"name": "HSE06, without phonons or spin–orbit coupling", "program": "our DFT code", "known_error": "In our tests on six semiconductors with 4f electrons in the core, HSE06's gap was narrower than the measured one, mostly an edge of absorption, by 0.35 eV on average and by up to 0.6."}, "notes": ["Spin–orbit coupling, which is left out, may narrow this gap.", "In our tests on 207 iodides, it took 0.2 eV off the gap in the median, and up to 0.5.", "Real 4f levels can lie within the gap, and absorb light below it.", "The gap with spin–orbit coupling isn't calculated, since our PAW files with 4f electrons in the core are only scalar-relativistic.", "Coordinates of k are in the reciprocal axes of the conventional cell.", "The remaining notes are on the crystal's structure and ground state.", "Sm is calculated as trivalent, with its 4f electrons held in the core, so their moment and levels are left out. Its PAW file is pslibrary's, regenerated with an added f projector that was set by agreement with VASP.", "Sm's empty 4f level may really lie below the conduction band, and narrow the gap."], "structure": {"cell": {"a": 8.905, "c": 20.527}, "sites": [["Rb", "3a", 0, 0, 0], ["Rb", "3a", 0, 0, 0.482], ["Sm", "3a", 0, 0, 0.7131], ["In", "3a", 0, 0, 0.2198], ["I", "9b", 0.0176, 0.4133, 0.461], ["I", "9b", 0.0783, 0.7083, 0.2904]], "relaxed_in": "r²SCAN+rVV10", "starting_structure": "a calculated one from the Alexandria database"}, "values": {"band_gap_eV": 3.05, "gap_type": "indirect, but nearly direct", "valence_top_at": "zone-boundary point k = (0, 0, 1.5)", "conduction_bottom_at": "zone-boundary point k = (0.5, 0, 0.5)", "least_direct_gap_eV": 3.07, "least_direct_gap_at": "zone-boundary point k = (0.5, 0, 0.5)", "band_gap_with_spin_orbit_eV": null}, "ground_state": {"method": "r²SCAN+rVV10", "program": "our DFT code", "energy_above_hull_meV_per_atom": 61, "band_gap_eV": 2.58, "magnetic_order_without_4f_moments": "none"}, "run_times": {"this_property": ["Our DFT code, HSE06 single point with band energies (10 atoms, 3×3×3 k-mesh, bands at 6 k-points): 1.7 min on 16 vCPUs (AMD EPYC)."]}}